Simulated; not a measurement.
{"material": "amorphous Ta₆₇Hf₁₈Si₁₅ oxide", "family": "amorphous high-κ oxides", "design": {"base": "Ta", "second": "Si", "second_percent": 15, "third": "Hf", "third_percent": 18, "fourth": null, "fourth_percent": 0, "nitrogen": 0}, "nominal_atomic_percent": {"Hf": 5.4, "O": 70.01, "Si": 4.5, "Ta": 20.09}, "method": "One cell of this glass, which learned potentials quenched from the melt and DFT then relaxed. One cell's values scatter about the glass's. Springs kept the hot anions from pairing. So fast a quench leaves more disorder than a real glass has, and the composition may really crystallise or unmix. VASP then calculated the cells in r²SCAN+rVV10 at one k-point, without spin. A cell counts as relaxed if no force is over 0.15 eV/Å. A learned potential proposes how the ions follow a strain or a field, and directions in which it slides are pinned. That can leave one cell's modulus a fifth too high. The moduli are Voigt's averages, an upper bound. Neighbours are counted within 1.32 times the cation's usual distance to its three nearest anions, and their means are over the cations. The mean bond length averages each kind of bond's median. The formation energy is from the elements' crystals and molecules, whose runs had their own cutoff and k-meshes, with no correction. The electrons' responses are plain r²SCAN's. The spectrum is of independent electrons on a finer mesh, with the empty bands raised by HSE06's shift. Tauc's line is fitted where α is 30,000 to 200,000 per cm, and no gap is given where it ends well below the cells' lowest transitions. The index is at 633 nm, from ε∞ in a finite field, with that spectrum's dispersion.", "check_against_measurements": {"summary": "Against measurements on dense films and bulk glasses of oxides and oxynitrides, this method's mean error, and its root-mean-square error in a change, were: density 1% low and 5% (45 cases); Young's modulus 18% low and 21% (29 cases); index 1% high and 3% (34 cases); dielectric constant κ 3% low and 37% (76 cases); Tauc gap 13% low and 23% (31 cases, and 1 with no value). Over amorphous materials of all sorts, they were 1% high and 2% for 50 bond lengths, and 1% high and 13% for 53 coordination numbers. No formation energy or thermal conductivity was compared.", "properties": {"density": {"bar": "met", "least_change_taken_as_resolved": "12%"}, "Young's modulus": {"bar": "missed, with an error in a change of 21% (23% among films), against a bar of 11% and 64% for predicting no change", "least_change_taken_as_resolved": "26%"}, "refractive index": {"bar": "missed, with an error in a change of 4.1% among films, against a bar of 3.5% and 19% for predicting no change", "least_change_taken_as_resolved": "7%"}, "dielectric constant κ": {"bar": "missed, with an error in a change of 37% (45% among films), against a bar of 15% and 90% for predicting no change", "least_change_taken_as_resolved": "57%"}, "Tauc gap": {"bar": "missed, with an error in a change of 23%, against a bar of 9% and 39% for predicting no change", "least_change_taken_as_resolved": "26%"}, "mean bond length": {"bar": "missed, with an error in a change of 2.7% among films, against a bar of 2% and 22% for predicting no change", "least_change_taken_as_resolved": "4%"}, "mean coordination number": {"bar": "missed, with an error in a change of 13% (15% among films), against a bar of 10% and 69% for predicting no change", "least_change_taken_as_resolved": "17%"}}}, "atoms_in_the_cell": {"Hf": 6, "O": 70, "Si": 4, "Ta": 20}, "density_g_per_cm3": 6.96, "youngs_modulus_gpa": 94.211, "mean_coordination": 5.567, "mean_bond_length_angstrom": 1.957, "formation_energy_ev_per_atom": -3.118, "static_dielectric_constant": 14.751, "refractive_index": 1.991, "tauc_gap_ev": 4.813, "bulk_modulus_gpa": 77.45, "shear_modulus_gpa": 36.311, "electronic_dielectric_constant": 3.821, "hse06_gap_between_levels_at_gamma_ev": 4.47, "failures": [], "structure_from_the_learned_potential": {"cubic_cell_side_angstrom": 11.261, "positions_angstrom": {"Hf": [[1.277, 8.112, 10.863], [3.013, 9.114, 2.375], [3.486, 2.268, 5.223], [3.585, 4.769, 7.11], [3.689, 3.315, 2.013], [2.038, 3.058, 9.082]], "O": [[2.825, 6.565, 6.232], [6.204, 8.725, 10.541], [0.308, 6.347, 0.435], [10.208, 10.56, 8.242], [7.315, 10.156, 2.737], [1.472, 4.44, 10.404], [7.096, 6.717, 5.866], [1.007, 1.152, 7.535], [4.992, 6.245, 10.669], [10.1, 4.183, 11.009], [5.065, 1.047, 5.539], [9.476, 4.495, 7.488], [0.409, 7.327, 6.954], [7.854, 10.379, 9.215], [8.82, 0.129, 4.579], [5.067, 11.063, 7.647], [5.185, 6.0, 7.793], [6.274, 3.636, 10.817], [3.11, 7.776, 0.524], [7.28, 5.94, 9.147], [1.139, 6.79, 4.061], [3.646, 7.15, 2.981], [8.136, 1.986, 0.479], [2.726, 0.317, 5.721], [4.988, 3.104, 3.656], [9.8, 1.721, 6.528], [8.807, 7.473, 7.781], [2.762, 4.184, 5.302], [5.148, 3.524, 6.184], [1.397, 9.806, 7.145], [10.784, 2.095, 4.037], [10.787, 2.082, 1.42], [3.717, 9.802, 4.11], [9.68, 7.062, 2.834], [8.6, 9.371, 0.411], [6.599, 7.352, 1.531], [10.677, 8.494, 10.113], [9.748, 6.145, 5.49], [3.479, 2.344, 7.356], [1.376, 10.115, 10.555], [2.79, 10.938, 1.566], [6.4, 10.056, 5.197], [4.144, 10.265, 10.12], [8.486, 8.71, 4.573], [2.353, 2.212, 3.56], [4.816, 5.689, 4.782], [6.143, 8.769, 7.989], [6.386, 11.049, 0.167], [5.836, 1.223, 9.422], [2.88, 1.563, 10.178], [4.625, 5.057, 1.659], [0.167, 2.247, 9.652], [10.131, 0.371, 10.545], [7.646, 3.711, 5.561], [1.913, 2.848, 1.226], [1.748, 4.426, 7.708], [10.889, 5.962, 9.232], [4.001, 4.101, 9.099], [2.235, 7.709, 9.093], [7.222, 1.407, 6.892], [0.08, 11.202, 5.379], [8.981, 2.168, 8.972], [1.026, 8.321, 1.838], [4.858, 1.933, 1.081], [7.355, 5.454, 3.594], [11.138, 4.695, 2.588], [6.606, 3.462, 8.203], [3.796, 8.956, 6.683], [2.341, 4.709, 2.916], [4.876, 9.073, 1.667]], "Si": [[7.767, 10.148, 4.292], [10.141, 0.985, 5.032], [0.067, 5.157, 10.558], [1.319, 11.233, 6.423]], "Ta": [[5.964, 10.195, 9.361], [9.892, 2.298, 11.094], [2.816, 11.179, 10.971], [6.31, 1.737, 11.214], [8.453, 6.81, 4.417], [8.222, 3.072, 7.261], [2.872, 5.91, 4.275], [4.578, 10.361, 5.68], [6.822, 7.093, 7.689], [0.145, 6.628, 2.453], [10.195, 6.294, 7.496], [0.723, 2.987, 2.688], [4.76, 6.882, 1.179], [5.69, 4.913, 9.57], [6.77, 9.259, 1.1], [6.089, 4.357, 4.585], [9.488, 9.912, 10.098], [10.486, 1.089, 8.344], [2.15, 8.073, 7.297], [5.481, 1.742, 7.475]]}}, "structure_relaxed_by_dft": {"cubic_cell_side_angstrom": 11.221, "positions_angstrom": {"Hf": [[1.297, 8.121, 10.829], [3.002, 9.087, 2.376], [3.485, 2.263, 5.184], [3.582, 4.773, 7.062], [3.666, 3.288, 2.002], [2.011, 3.043, 9.001]], "O": [[2.803, 6.557, 6.179], [6.181, 8.665, 10.507], [0.329, 6.345, 0.414], [10.173, 10.513, 8.181], [7.333, 10.095, 2.739], [1.488, 4.432, 10.349], [7.082, 6.553, 5.838], [1.006, 1.18, 7.527], [4.958, 6.216, 10.637], [10.067, 4.191, 10.978], [5.065, 1.053, 5.521], [9.427, 4.486, 7.455], [0.41, 7.349, 6.91], [7.814, 10.371, 9.187], [8.801, 0.119, 4.586], [5.02, 11.032, 7.633], [5.159, 6.0, 7.761], [6.168, 3.611, 10.816], [3.12, 7.785, 0.524], [7.257, 5.927, 9.131], [1.116, 6.774, 4.035], [3.63, 7.106, 2.96], [8.077, 2.004, 0.491], [2.73, 0.315, 5.718], [4.96, 3.077, 3.647], [9.765, 1.734, 6.519], [8.79, 7.468, 7.732], [2.741, 4.168, 5.264], [5.134, 3.52, 6.164], [1.422, 9.794, 7.198], [10.746, 2.103, 4.045], [10.721, 2.049, 1.432], [3.696, 9.721, 4.128], [9.618, 7.061, 2.789], [8.596, 9.323, 0.388], [6.601, 7.31, 1.542], [10.67, 8.454, 10.043], [9.754, 6.09, 5.429], [3.45, 2.359, 7.31], [1.399, 10.129, 10.528], [2.769, 10.92, 1.616], [6.384, 10.035, 5.194], [4.138, 10.257, 10.133], [8.44, 8.644, 4.608], [2.349, 2.204, 3.531], [4.78, 5.67, 4.773], [6.144, 8.743, 7.945], [6.379, 10.991, 0.188], [5.827, 1.208, 9.393], [2.91, 1.592, 10.096], [4.601, 5.026, 1.675], [0.158, 2.266, 9.644], [10.097, 0.382, 10.467], [7.629, 3.656, 5.509], [1.89, 2.789, 1.196], [1.722, 4.438, 7.644], [10.853, 5.943, 9.174], [3.974, 4.093, 9.035], [2.259, 7.645, 9.082], [7.191, 1.388, 6.89], [0.091, 11.163, 5.39], [8.934, 2.178, 8.953], [1.028, 8.317, 1.817], [4.763, 1.838, 1.076], [7.336, 5.395, 3.522], [11.055, 4.685, 2.541], [6.577, 3.459, 8.176], [3.808, 8.912, 6.699], [2.275, 4.674, 2.877], [4.876, 9.038, 1.678]], "Si": [[7.757, 10.096, 4.301], [10.112, 0.984, 5.034], [0.082, 5.153, 10.505], [1.327, 11.199, 6.438]], "Ta": [[5.931, 10.143, 9.327], [9.836, 2.313, 11.068], [2.825, 11.208, 10.983], [6.257, 1.708, 11.192], [8.429, 6.751, 4.374], [8.199, 3.055, 7.225], [2.839, 5.883, 4.246], [4.563, 10.33, 5.679], [6.815, 7.051, 7.652], [0.129, 6.612, 2.417], [10.179, 6.281, 7.43], [0.713, 2.984, 2.67], [4.752, 6.868, 1.187], [5.662, 4.892, 9.538], [6.775, 9.217, 1.101], [6.078, 4.351, 4.556], [9.467, 9.864, 10.024], [10.444, 1.088, 8.349], [2.162, 8.049, 7.294], [5.452, 1.753, 7.461]]}}, "run_times": ["melt and quench on the learned potential PET-MAD-S 1.6 (with VASP's single points, to correct its pressure), 6 runs (97 to 100 atoms): 6,033 to 11,627 s each on 4 vCPUs (AMD EPYC).", "r²SCAN+rVV10 relaxation in VASP, 6 runs (97 to 100 atoms): 352 to 1,054 s each on 16 vCPUs (AMD EPYC, Intel Xeon).", "r²SCAN response to a field in VASP, 4 runs (100 atoms): 1,323 to 2,831 s each on 16 vCPUs (AMD EPYC, Intel Xeon).", "r²SCAN response to a field in VASP (again, by damped steps, as the Born charges had missed their sum rule) (100 atoms): 3,923 s on 16 vCPUs (AMD EPYC).", "r²SCAN+rVV10 force constants in VASP, 4 runs (100 atoms): 520 to 1,128 s each on 16 vCPUs (AMD EPYC, Intel Xeon).", "r²SCAN+rVV10 elastic constants in VASP, 5 runs (97 to 100 atoms): 737 to 1,264 s each on 16 vCPUs (AMD EPYC, Intel Xeon).", "HSE06 levels in VASP, 4 runs (100 atoms): 171 to 410 s each on 16 vCPUs (AMD EPYC, Intel Xeon).", "r²SCAN optical spectrum in VASP, 4 runs (100 atoms): 590 to 968 s each on 16 vCPUs (AMD EPYC, Intel Xeon).", "r²SCAN+rVV10 elastic constants in VASP, with no result: 793 s on 16 vCPUs (AMD EPYC)."]}